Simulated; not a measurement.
{"formula": "CrPSe4", "space_group": "C2/m", "property": "magnetic ground state among collinear orders", "method": {"name": "r²SCAN+rVV10", "program": "dft", "known_error": "On insulators without a U in our tests, it told rightly whether a magnet has a net moment or is an antiferromagnet in 124 of 135, missed measured ordered moments by 0.4 μB on average, and gave an order to 9 of 22 that really have none. Its competing phases and elements may have used one too. Put on one zero, their energies agreed within 0.13 meV per atom in nine of ten, but about one magnetic run in fifty ended in another state."}, "notes": ["The moments are spins alone, and a site's is that within a sphere whose radius is about 0.4 of its atom's shortest bond.", "A label such as Se1 counts that element's sites, in the structure's order.", "Without a U, the gap in r²SCAN+rVV10 of a compound with moments on an open d shell can be several times too narrow."], "caution": "Some of these results are doubtful; see the notes after them.", "structure": {"cell": {"a": 11.559, "b": 7.596, "c": 6.42, "beta": 91.39}, "sites": [["Cr", "4g", 0, 0.2457, 0], ["P", "4i", 0.2046, 0, 0.8396], ["Se", "4i", 0.1255, 0, 0.1568], ["Se", "4i", 0.3989, 0, 0.8004], ["Se", "8j", 0.1345, 0.2401, 0.6979]], "relaxed_in": "r²SCAN+rVV10", "starting_structure": "a calculated one, made by putting other elements into a structure from the Materials Project or the Crystallography Open Database and relaxing it with the learned potential PET-OMat"}, "values": {"magnetic_order": "antiferromagnetic", "kind_of_order_is_decided_in_this_method": true, "net_moment_μB_per_formula_unit": 0.0, "site_moments_μB": {"Cr": [2.87, -2.87], "Se1": [0.07, -0.07], "Se2": [0.04, -0.04]}, "list_of_orders": [{"order": "the ground state's order (spins opposed in none of the Cr–Cr pairs at 3.73 Å, none at 3.86 Å, none at 5.78 Å and all at 6.42 Å)", "energy_meV_per_magnetic_atom": -1.8}, {"order": "parallel spins", "energy_meV_per_magnetic_atom": 0}, {"order": "spins opposed in none of the Cr–Cr pairs at 3.73 Å, none at 3.86 Å, half at 5.78 Å and none at 6.42 Å", "energy_meV_per_magnetic_atom": 3.4}, {"order": "spins opposed in none of the Cr–Cr pairs at 3.73 Å, none at 3.86 Å, all at 5.78 Å and none at 6.42 Å", "energy_meV_per_magnetic_atom": 7.6}, {"order": "spins opposed in all of the Cr–Cr pairs at 3.73 Å, none at 3.86 Å, half at 5.78 Å and all at 6.42 Å", "energy_meV_per_magnetic_atom": 17.7}]}, "ground_state": {"method": "r²SCAN+rVV10", "program": "dft", "energy_above_hull_meV_per_atom": 0}, "notes_on_the_results": {"notes": ["By their coarse meshes of k-points, the list's energies can be several meV off.", "Spins are parallel out to 5.78 Å, and opposed in all of the Cr–Cr pairs at 6.42 Å and in none at 6.92 Å. The spins form alternating (001) layers, 6.4 Å apart.", "This is the lowest state found from 19 collinear starts. The list's distances and energies, per Cr, are from rougher runs with fewer k-points, on the structure relaxed from parallel spins. With the full k-points, and relaxed only where that promised a gain, this state lies 1.8 meV per Cr below parallel spins. Relaxing this order promised next to no gain, so its structure is the one to which the parallel start relaxed. The list leaves out further states, from +9.1 up."]}}